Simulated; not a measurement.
{"formula": "Ba5Au2Ga2", "space_group": "Cmce", "property": "Mössbauer parameters", "of": {"nucleus": "197Au"}, "method": {"name": "r²SCAN", "program": "dft", "known_error": "Those of linear gold(I) were 11 to 38% too small, and those of square-planar gold(III) up to 1.9 mm/s off, most of all where the measured one is near zero."}, "notes": ["Spin–orbit coupling is left out, which can move the gradients at and beside Au. In our tests it moved some heavy elements' by next to nothing, and Bi's in Bi₂Se₃ by over half.", "The line was fitted to shifts from −1.47 to +2.45 mm/s, so one outside that range may be further off."], "structure": {"cell": {"a": 17.887, "b": 8.521, "c": 8.72}, "sites": [["Ba", "4a", 0, 0, 0], ["Ba", "16g", 0.1445, 0.1704, 0.3284], ["Au", "8d", 0.1993, 0, 0], ["Ga", "8f", 0, 0.0992, 0.6037]], "relaxed_in": "r²SCAN", "starting_structure": "a calculated one from the Alexandria database"}, "values": {"sites": {"Au": {"isomer_shift_mm_per_s": null, "quadrupole_splitting_mm_per_s": 1.64, "Vzz_1e21_V_per_m2": 14.7, "asymmetry": 0.55, "Vzz_axis": "at 73° to its shortest bond (to Ba)"}}}, "ground_state": {"method": "r²SCAN", "program": "dft", "energy_above_hull_meV_per_atom": 28, "magnetic_order": "none"}, "notes_on_the_results": {"notes": ["The parameters are for atoms at rest. Velocities are for the γ ray of 77.3 keV. The splitting has the sign of eQVzz, for the ground level's tabulated quadrupole moment Q of +547 mb (Stone, IAEA, INDC(NDS)-0833, 2021).", "At Au the isomer shift comes out as +7.85 mm/s.", "By Löwdin's projections in the DFT code, Au's d orbitals hold 9.72 electrons, and dxy + dx²−y² − (dxz + dyz)/2 − dz² is +0.01, with z along the axis of Vzz. These counts move charge from anions to cations, so they compare only between sites with like neighbours, and to about 0.03 electron. A positive imbalance makes Vzz more positive, but uneven p orbitals, which aren't counted, often outweigh it.", "The isomer shift is against a source in Pt, from the density at the nucleus by a straight line that is fitted to the measured shifts of 12 sites. It misses those by nearly a fifth of their range, so the shift isn't given as a value."]}, "run_times": {"this_property": ["r²SCAN single point with electric field gradients (18 atoms, 288 k-points): 3.1 min on 4 vCPUs (Intel Xeon).", "r²SCAN single point with electric field gradients on a coarser k-mesh as a check (18 atoms, 144 k-points): 2.0 min on 4 vCPUs (Intel Xeon).", "r²SCAN single point (18 atoms, 144 k-points): 47 s on 16 vCPUs (Intel Xeon).", "Together these used 33 vCPU-minutes."]}}